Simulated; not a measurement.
{"formula": "Sc8Ni2Ru", "space_group": "C2/m", "property": "Bader charges", "method": {"name": "r²SCAN, with Bader's analysis of the density", "program": "our DFT code", "known_error": "In our tests on over 100 crystals, our DFT code's and VASP's mean charges of an element differed by 0.01 e in the median, and by about 0.3 e at most, in perchlorates, where our DFT code's match a calculation with all the electrons."}, "notes": ["Sites are numbered by element in the order of the structure's list, and are given only where an element's atoms differ by 0.05 e or more.", "A Bader charge is not an oxidation state: in a salt it's usually smaller, and in an alloy it also counts how the atoms share the space.", "Our own script averages the atoms' charges, and gives any maximum of the density on a bond between two like atoms of a non-metal or metalloid to those atoms.", "Electrons between the atoms, as in an electride, count as an atom's unless the density has a maximum there."], "values": {"mean_charges_e": {"Sc": 1.23, "Ni": -3.02, "Ru": -3.8}, "charges_of_unlike_sites_e": {"Sc1": 1.18, "Sc2": 1.28, "Sc3": 1.21, "Sc4": 1.26}, "mean_basin_volumes_Å3": {"Sc": 13.7, "Ni": 32.6, "Ru": 41.3}}, "structure": {"cell": {"a": 15.667, "b": 4.671, "c": 6.234, "beta": 108.64}, "sites": [["Sc", "4i", 0.0971, 0, 0.4515], ["Sc", "4i", 0.1709, 0, 0.9728], ["Sc", "4i", 0.3046, 0, 0.6917], ["Sc", "4i", 0.4667, 0, 0.2067], ["Ni", "4i", 0.3171, 0, 0.3047], ["Ru", "2a", 0, 0, 0]], "relaxed_in": "r²SCAN", "starting_structure": "a calculated one from the Alexandria database"}, "ground_state": {"method": "r²SCAN", "program": "our DFT code", "energy_above_hull_meV_per_atom": 0, "magnetic_order": "none"}, "run_times": {"this_property": ["Our DFT code, r²SCAN single point with Bader charges (11 atoms, 432 k-points): 21 s on 16 vCPUs (AMD EPYC)."]}}